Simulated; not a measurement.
{"formula": "MgTe2O5", "space_group": "Pbcn", "property": "lattice thermal conductivity", "of": {"temperature_K": 600}, "method": {"name": "the phonons' Boltzmann equation with three-phonon, four-phonon and isotope scattering, and wave-like tunnelling between branches, on forces from r²SCAN", "program": "The DFT code, phono3py 4.13 and FourPhonon 1.3, with our own scripts for the force constants", "known_error": "In our test of r²SCAN near 300 K on 7 crystals with such strongly damped phonons, it was typically a factor of 1.4 from the measured value, and mostly too low."}, "notes": ["The conductivity is a mean over directions, for the perfect lattice as it is at 0 K, whether or not that survives to this temperature.", "The force constants were fitted to the forces in 46 randomly displaced supercells, with Born charges found by perturbation theory with r²SCAN.", "The strongest bonds set the cubic forces' share, which says little of a loosely held atom.", "The carriers' medians are weighted by the heat that each mode carries, and that of the free path needn't be the product of the other two. These medians follow whichever modes still carry the heat, so more scattering can raise them.", "Branches are counted from the lowest at each wavevector.", "The phonons' mesh has 175 wavevectors, and a listed mode's share of the heat is that of all its equivalent wavevectors together. The modes nearest Γ also stand for the longer waves that the mesh misses, so their shares, and those of the lowest frequencies, depend on the mesh.", "Tunnelling between branches is in the conductivity, and is left out of the shares of the heat and of the medians.", "The grains' walls are taken to scatter every phonon. The values by axis within one grain have the bulk crystal's tunnelling.", "An element's sites are numbered in the order in which the structure lists them.", "Wavevectors q are in the reciprocal axes of the conventional cell.", "The values leave out spin–orbit coupling.", "The remaining notes are on the crystal's structure and ground state.", "The gap in r²SCAN is typically 20 to 30% too narrow, by our tests."], "caution": "Some of these results are doubtful; see the notes after them.", "values": {"conductivity_W_per_m_K": 1.6, "conductivity_by_axis_W_per_m_K": {"a": 1.7, "b": 1.6, "c": 1.5}, "isotopically_pure_conductivity_W_per_m_K": 1.6, "conductivity_in_100_nm_grains_W_per_m_K": 1.4, "conductivity_by_axis_within_one_100_nm_grain_W_per_m_K": {"a": 1.5, "b": 1.4, "c": 1.4}, "frequency_below_which_heat_is_carried_in_100_nm_grains_cm-1": {"50%": 50, "90%": 265}, "percent_of_heat_by_the_lowest_three_branches_in_100_nm_grains": 59, "lattice_thermal_diffusivity_mm2_per_s": 0.59, "isochoric_heat_capacity_MJ_per_m3_K": 2.64, "heat_carriers": {"median_free_path_nm": 9.4, "median_speed_km_per_s": 2.2, "median_lifetime_ps": 4.2, "percent_of_heat_capacity_that_carries_half_the_heat": 0.59}, "frequency_below_which_heat_is_carried_cm-1": {"50%": 44, "90%": 224}, "percent_of_heat_by_frequency_cm-1": {"0 to 50": 57, "50 to 100": 23, "100 to 150": 7, "150 to 200": 3, "200 to 250": 2, "250 to 300": 2, "300 to 350": 1, "350 to 400": 1, "over 400": 4}, "percent_of_heat_by_branch": {"1": 27, "2": 20, "3": 18, "4": 4, "5": 3, "6": 2, "7 to 96": 26}, "modes_that_carry_the_most_heat": [{"branch": 3, "at": "q = (0, 1/5, 0)", "equivalent_wavevectors": 2, "frequency_cm-1": 30, "speed_km_per_s": 4.8, "lifetime_ps": 17, "percent_of_heat": 5.3}, {"branch": 3, "at": "q = (1/5, 0, 0)", "equivalent_wavevectors": 2, "frequency_cm-1": 42, "speed_km_per_s": 4.2, "lifetime_ps": 8.7, "percent_of_heat": 3.6}, {"branch": 1, "at": "q = (1/5, 1/5, 0)", "equivalent_wavevectors": 4, "frequency_cm-1": 32, "speed_km_per_s": 2.8, "lifetime_ps": 12, "percent_of_heat": 3.2}, {"branch": 1, "at": "q = (1/5, 1/5, 1/7)", "equivalent_wavevectors": 8, "frequency_cm-1": 31, "speed_km_per_s": 2.2, "lifetime_ps": 9.2, "percent_of_heat": 2.8}, {"branch": 3, "at": "q = (0, 0, 1/7)", "equivalent_wavevectors": 2, "frequency_cm-1": 33, "speed_km_per_s": 3.9, "lifetime_ps": 9.4, "percent_of_heat": 2.8}, {"branch": 1, "at": "q = (0, 1/5, 1/7)", "equivalent_wavevectors": 4, "frequency_cm-1": 26, "speed_km_per_s": 2.5, "lifetime_ps": 13, "percent_of_heat": 2.6}, {"branch": 2, "at": "q = (1/5, 1/5, 1/7)", "equivalent_wavevectors": 8, "frequency_cm-1": 38, "speed_km_per_s": 2.5, "lifetime_ps": 6.5, "percent_of_heat": 2.4}, {"branch": 1, "at": "q = (1/5, 0, 1/7)", "equivalent_wavevectors": 4, "frequency_cm-1": 26, "speed_km_per_s": 2.1, "lifetime_ps": 15, "percent_of_heat": 2.3}], "heat_capacity_weighted_anharmonic_linewidth_percent_of_frequency": 6.2, "cubic_forces_at_classical_thermal_displacements_percent_of_harmonic": 22, "four_phonon_percent_of_heat_carrying_phonons_scattering": 14, "tunnelling_percent_of_conductivity": 37}, "structure": {"cell": {"a": 7.291, "b": 10.697, "c": 5.988}, "sites": [["Mg", "4c", 0, 0.0574, 0.25], ["Te", "8d", 0.1347, 0.3455, 0.009], ["O", "4c", 0, 0.4372, 0.25], ["O", "8d", 0.1485, 0.066, 0.5504], ["O", "8d", 0.1897, 0.2051, 0.1832]], "relaxed_in": "r²SCAN", "starting_structure": "a measured one from the Crystallography Open Database"}, "ground_state": {"method": "r²SCAN", "program": "dft", "energy_above_hull_meV_per_atom": 10, "magnetic_order": "none"}, "notes_on_the_results": {"notes": ["The conductivity would be 11% higher without four-phonon scattering, and unchanged in the relaxation-time approximation.", "Our own correction for the longest sound waves, which phono3py's mesh samples poorly, gives 11% of the conductivity.", "Tunnelling isn't calculated again for the mean values without four-phonon scattering, with one isotope of each element and in grains, but is held at 0.58 W/(m K).", "By the fitted force constants, the lowest optical mode at Γ is 41 cm⁻¹, moving the atoms mostly along c, with 79% of its kinetic energy on Te and 19% on O (12% on O1); and the lowest mode of the waves that double the cell, at q = (0, 1/2, 0), is 34 cm⁻¹, moving the atoms mostly along c, with 77% of its kinetic energy on Te and 20% on O. Under 40 cm⁻¹ the fit can be off by tens of cm⁻¹, and can hide a weak instability.", "At 600 K its phonons are strongly damped. Heat then also shifts their frequencies, which is left out, and can change the value by a third or more.", "A separate calculation of its harmonic spectrum, by frozen waves, found no imaginary mode at its own wavevectors."]}, "run_times": {"this_property": ["Drawing of randomly displaced supercells: 3 s on 4 vCPUs (AMD EPYC).", "r²SCAN single point, 50 runs: from 7 s (96 atoms, 2 k-points) to 63 s (160 atoms, 6 k-points) on 16 vCPUs (AMD EPYC), summing to 20 min.", "r²SCAN DFPT permittivity and Born charges with their ground state (32 atoms, 36 k-points, further k-points of its own for the field's response): 56 s on 16 vCPUs (Intel Xeon).", "phono3py and FourPhonon, phonon Boltzmann transport with three-phonon scattering and randomly sampled four-phonon processes, after a fit of force constants to given forces (32 atoms, 175 three-phonon q-points): 8.8 min on 16 vCPUs (AMD EPYC).", "Together these used 7.8 vCPU-hours."]}}